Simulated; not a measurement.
{"formula": "MgNiIrAl", "space_group": "F-43m", "property": "Bader charges", "method": {"name": "r²SCAN, with Bader's analysis of the density", "program": "our DFT code", "known_error": "In our tests on over 100 crystals, our DFT code's and VASP's mean charges of an element differed by 0.01 e in the median, and by about 0.3 e at most, in perchlorates, where our DFT code's match a calculation with all the electrons."}, "notes": ["A Bader charge is not an oxidation state: in a salt it's usually smaller, and in an alloy it also counts how the atoms share the space.", "Our own script averages the atoms' charges, and gives any maximum of the density on a bond between two like atoms of a non-metal or metalloid to those atoms.", "Electrons between the atoms, as in an electride, count as an atom's unless the density has a maximum there.", "The values leave out spin–orbit coupling."], "caution": "The crystal's structure or ground state is in some doubt; see the notes after the results.", "values": {"mean_charges_e": {"Mg": 1.61, "Ni": -0.73, "Ir": -2.86, "Al": 1.98}, "mean_basin_volumes_Å3": {"Mg": 4.7, "Ni": 15.3, "Ir": 27.6, "Al": 5.7}}, "structure": {"cell": {"a": 5.975}, "sites": [["Mg", "4a", 0, 0, 0], ["Ni", "4c", 0.25, 0.25, 0.25], ["Ir", "4d", 0.75, 0.75, 0.75], ["Al", "4b", 0.5, 0.5, 0.5]], "relaxed_in": "r²SCAN", "starting_structure": "a calculated one from the Alexandria database"}, "ground_state": {"method": "r²SCAN", "program": "our DFT code", "energy_above_hull_meV_per_atom": 21, "magnetic_order": "antiferromagnetic", "kind_of_order_is_decided_in_this_method": false}, "notes_on_the_results": {"notes": ["The remaining notes are on the crystal's structure and ground state.", "The magnetic order is undecided, since the lowest states are too close to rank with confidence. Only some starts reach its moments, and DFT often gives such a metal moments that the real one lacks, so this one's may not be real.", "In its magnetic order, a distortion strains the crystal by up to 0.3%, which is averaged out in the structure that is given."]}, "run_times": {"this_property": ["Our DFT code, r²SCAN single point with Bader charges (8 atoms, 2,048 k-points, spin-polarised): 74 s on 16 vCPUs (AMD EPYC)."]}}